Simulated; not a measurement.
{"formula": "Y2RhSnSi", "space_group": "C2/m", "property": "plasma frequency and Fermi velocity", "method": {"name": "r²SCAN", "program": "The DFT code and BoltzTraP2 26.3.1", "known_error": "In our tests on 28 metals, its plasma frequencies missed the measured ones by 13% in the median and were mostly too high, most of all in the magnets Fe and FeSn, at 1.7 and 2.6 times the measured."}, "notes": ["BoltzTraP2 interpolated the bands from 263 irreducible k-points. The sums over the Fermi surface are at 300 K, without spin–orbit coupling. The plasma frequency is Drude's, unscreened. All electrons are taken to have one mean free path λ, which isn't calculated. Correlations that make electrons heavier are left out."], "values": {"plasma_frequency_eV": 2.31, "rms_fermi_velocity_1e5_m_per_s": 2.88, "resistivity_times_mean_free_path_1e-16_ohm_m2": 29.5, "lowest_plasma_frequency_eV": 1.74, "highest_plasma_frequency_eV": 2.55, "resistivity_times_mean_free_path_along_best_axis_1e-16_ohm_m2": 24.1, "resistivity_times_mean_free_path_along_worst_axis_1e-16_ohm_m2": 47.1}, "structure": {"cell": {"a": 10.904, "b": 4.283, "c": 10.617, "beta": 118.57}, "sites": [["Y", "4i", -0.0008, 0, 0.1585], ["Y", "4i", 0.1853, 0, 0.6214], ["Rh", "4i", 0.2663, 0, 0.1099], ["Sn", "4i", 0.4753, 0, 0.6278], ["Si", "4i", 0.3515, 0, 0.9321]], "relaxed_in": "r²SCAN", "starting_structure": "a calculated one from the Open Quantum Materials Database"}, "ground_state": {"method": "r²SCAN", "program": "dft", "energy_above_hull_meV_per_atom": 45, "magnetic_order": "none"}, "notes_on_the_results": {"notes": ["The plasma frequency is 2.55 eV at 3° from a, 2.54 along b and 1.74 at 3° from the normal to the ab plane, with a root mean square of 2.31. On their own k-mesh, these sums have 0.53 states per eV and atom at the Fermi level.", "The resistivity times λ is 24.1 × 10⁻¹⁶ Ω m² along b, 25.6 along a and 47.1 normal to the ab plane, with a harmonic mean of 29.5."]}, "run_times": {"this_property": ["r²SCAN single point with band energies, 3 runs (10 atoms, 240 k-points): from 13 s (bands at 128 k-points) to 22 s (bands at 263 k-points) on 16 vCPUs (AMD EPYC), summing to 54 s.", "BoltzTraP2, band interpolation and Boltzmann transport, 2 runs (10 atoms, 8 bands): 3 s (128 irreducible k-points) and 3 s (263 irreducible k-points) on 4 vCPUs (AMD EPYC).", "Together these used 15 vCPU-minutes."]}}